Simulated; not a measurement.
{"formula": "CuFe3Cr8S16", "space_group": "R3m", "property": "band gap", "method": {"name": "HSE06, without phonons or spin–orbit coupling", "program": "dft", "known_error": "In our tests on 44 magnetic insulators of 3d metals, HSE06 missed the measured gap, mostly an edge of absorption, by 0.7 eV on average, and was usually too wide."}, "notes": ["Whether the gap is direct is left open, since the calculated cell is nearly 2 copies of a smaller one, whose bands it folds together.", "HSE06 can open a false gap in a magnetic chalcogenide, pnictide or intermetallic compound of V, Cr, Fe, Co or Ni that is really a metal, or make a real gap far too wide: in one of our tests three times the measured one.", "The remaining notes are on the crystal's structure and ground state.", "Without a U, r²SCAN can turn an insulating sulfide or selenide with moments into a metal, as r²SCAN did GaV₄S₈ in our tests, though most such metals had no gap in HSE06 either.", "r²SCAN can give a metal moments that are too large, or that the real one lacks, and can choose the wrong order."], "caution": "Some of these results are doubtful; see the notes after them.", "values": {"band_gap_eV": 1.03, "gap_type": null, "least_direct_gap_eV": null}, "structure": {"cell": {"a": 7.021, "c": 34.42}, "sites": [["Cu", "3a", 0, 0, 0.0002], ["Fe", "3a", 0, 0, 0.125], ["Fe", "3a", 0, 0, 0.5], ["Fe", "3a", 0, 0, 0.6252], ["Cr", "3a", 0, 0, 0.3136], ["Cr", "3a", 0, 0, 0.8128], ["Cr", "9b", 0.1649, 0.8351, 0.3952], ["Cr", "9b", 0.1652, 0.8348, 0.8963], ["S", "3a", 0, 0, 0.1915], ["S", "3a", 0, 0, 0.4332], ["S", "3a", 0, 0, 0.6916], ["S", "3a", 0, 0, 0.9338], ["S", "9b", 0.1563, 0.8437, 0.2697], ["S", "9b", 0.1562, 0.8438, 0.7696], ["S", "9b", 0.178, 0.822, 0.5225], ["S", "9b", 0.1774, 0.8226, 0.0222]], "relaxed_in": "r²SCAN", "starting_structure": "a calculated one from the Materials Project"}, "ground_state": {"method": "r²SCAN", "program": "dft", "energy_above_hull_meV_per_atom": 2, "band_gap_eV": 0.0, "magnetic_order": "ferrimagnetic"}, "notes_on_the_results": {"notes": ["HSE06's state is the lower of two that were found with the d or f orbitals filled differently, by 40 meV per atom.", "The structure was relaxed as a metal's, since r²SCAN leaves it no gap.", "The remaining notes are on the crystal's structure and ground state.", "The Fe ions lie on a symmetry axis and, by a rough count from the net moment, may have their d level partly filled, and no run started from a Jahn–Teller distortion that alternates from ion to ion. So r²SCAN could have missed a gap that needs such a distortion, or an order of the orbitals or charges."]}, "run_times": {"this_property": ["HSE06 single point with band energies (28 atoms, 32 k-points, bands at 7 k-points, spin-polarised): 56 min on 32 vCPUs (Intel Xeon).", "PBEsol+U single point, 3 runs (28 atoms, 4 k-points, spin-polarised): 52 s to 6.9 min each on 4 vCPUs (Intel Xeon), summing to 14 min.", "PBEsol+U search for the lowest filling of the orbitals (28 atoms, 4 k-points, spin-polarised, light settings): 11 min on 4 vCPUs (Intel Xeon).", "PBEsol+U single point, 3 runs (28 atoms, 4 k-points, spin-polarised): 17 s to 1.8 min each on 4 vCPUs (Intel Xeon), summing to 3.7 min.", "HSE06 single point with band energies (28 atoms, 32 k-points, bands at 7 k-points, spin-polarised): 7.1 min on 32 vCPUs (Intel Xeon).", "Together these used 36 vCPU-hours."]}}